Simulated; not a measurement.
{"formula": "VCrAlC", "space_group": "P-3m1", "property": "electric field gradients and quadrupole couplings", "method": {"name": "r²SCAN", "program": "dft", "known_error": "In our tests on 74 crystals, none a known magnet or with a U, 83 quadrupole couplings lay typically 10% from the measured ones, but small ones can be far off, and in four salts with nearly degenerate d orbitals Fe's Mössbauer splittings were mostly 1.6 to 3 times too large."}, "notes": ["The gradients are for atoms at rest. Vzz is the tensor's principal value of largest size. A coupling is the size of eQVzz/h, for the isotope's tabulated quadrupole moment Q (Stone, IAEA, INDC(NDS)-0833, 2021). A site's number counts its element's sites in the structure's order.", "The gradients are those of the magnetic state, whose order, uneven filling of the orbitals or slight distortion can give a site a gradient or an asymmetry that the structure's symmetry forbids. Where it makes a site's atoms differ, the largest is given. An NQR line leaves out the hyperfine field of that order, which would split it.", "The remaining notes are on the crystal's structure and ground state.", "r²SCAN puts the magnetic metals Cr, Fe and Co too low in energy beside many of their compounds, so one that has been made can seem unstable, most of all where that element is among its competing phases.", "r²SCAN can give a metal moments that are too large, or that the real one lacks, and can choose the wrong order."], "caution": "Some of these results are doubtful; see the notes after them.", "structure": {"cell": {"a": 2.867, "c": 13.026}, "sites": [["V", "2d", "1/3", "2/3", 0.0871], ["Cr", "2d", "1/3", "2/3", 0.4162], ["Al", "2d", "1/3", "2/3", 0.7464], ["C", "1a", 0, 0, 0], ["C", "1b", 0, 0, 0.5]], "relaxed_in": "r²SCAN", "starting_structure": "a calculated one from the Materials Project"}, "values": {"sites": {"V": {"Vzz_1e21_V_per_m2": 0.93, "asymmetry": 0.16, "isotope": "51V", "quadrupole_coupling_size_MHz": 1.17, "highest_NQR_line_MHz": 0.25}, "Cr": {"Vzz_1e21_V_per_m2": -0.61, "asymmetry": 0.44, "isotope": "53Cr", "quadrupole_coupling_size_MHz": 2.2, "highest_NQR_line_MHz": 1.14}, "Al": {"Vzz_1e21_V_per_m2": -3.35, "asymmetry": 0.02, "Vzz_axis": "along c", "isotope": "27Al", "quadrupole_coupling_size_MHz": 11.9, "highest_NQR_line_MHz": 3.57}, "C1": {"Vzz_1e21_V_per_m2": 0.25, "asymmetry": 0.13}, "C2": {"Vzz_1e21_V_per_m2": 0.48, "asymmetry": 0.47}}}, "ground_state": {"method": "r²SCAN", "program": "dft", "energy_above_hull_meV_per_atom": 75, "magnetic_order": "antiferromagnetic"}, "notes_on_the_results": {"notes": ["By Löwdin's projections, Al's p orbital along the axis of Vzz holds 0.97 electrons, and the two across it 0.69 each on average. These counts move charge from anions to cations, so they compare only between sites with like neighbours, and to about 0.03 electron. In our tests such counts followed large changes of a gradient, but not always those of about 10%.", "At V, Cr, C1 and C2, a coarser mesh of k-points may change the gradient by up to a quarter, or by 0.04 × 10²¹ V/m² where it is small.", "The remaining notes are on the crystal's structure and ground state.", "In its magnetic order, a distortion strains the crystal by up to 0.4% and shifts atoms by up to 0.03 Å, which is averaged out in the structure that is given."]}, "run_times": {"this_property": ["r²SCAN single point with electric field gradients, 2 runs (16 atoms, spin-polarised): 38 s (480 k-points) and 74 s (1,296 k-points) on 16 vCPUs (AMD EPYC).", "r²SCAN single point (16 atoms, 480 k-points, spin-polarised): 50 s on 16 vCPUs (AMD EPYC).", "Together these used 43 vCPU-minutes."]}}